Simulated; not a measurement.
{"formula": "Sr2CaPd2", "space_group": "P4/mbm", "property": "orbital make-up of the electronic states", "method": {"name": "r²SCAN, with Löwdin's projections of the states", "program": "our DFT code", "known_error": "In our tests on 61 crystals, our DFT code and VASP agreed within 0.05 eV on a centre and 1 point on a share nine times in ten, but another choice of orbitals often changes a share by 10 to 60% of itself, and typically moves a centre by 0.1 eV, or by 0.3 for an early metal's d and 0.7 for a metal's p."}, "notes": ["Our DFT code projects the states on free atoms' orbitals, made orthogonal by Löwdin's method, and our own script averages over energy, so counts and shares are approximate.", "A shell's centre is the mean energy of the middle 80% of its filled states, over all its element's atoms, and its marks are the means around their 10% and 90% points. Its count includes its share of the bonds, so a formally empty shell has one too.", "Energies are from the Fermi level, and states are counted down to −12 eV. A shell may have gaps between its marks, so its centre is a mean and needn't be a level. Weight in a distant band can pull a mark far out, and the centre too.", "Densities of states are of both spins, and are converged to about 5%, except beside narrow peaks and in dips. Those at the Fermi level are averaged over about 0.1 eV, so beside a steep edge they take in its tail.", "The rest of the states lies in shells that aren't named, such as most elements' outer s, or in no orbital, as between the atoms. Most metals' empty p shells aren't projected on, so their neighbours' counts and shares take in part of that weight.", "The empty d shells of Sr and Ca are projected on for the shares, and not for the counts.", "The d shells of Sr and Ca are wide enough to take in part of the neighbours' states, so their weight at the Fermi level can be too high."], "structure": {"cell": {"a": 8.019, "c": 4.435}, "sites": [["Sr", "4g", 0.1645, 0.6645, 0], ["Ca", "2b", 0, 0, 0.5], ["Pd", "4h", 0.3748, 0.8748, 0.5]], "relaxed_in": "r²SCAN", "starting_structure": "a calculated one from the Open Quantum Materials Database"}, "values": {"filled_shells": {"Pd 4d": {"electrons_per_atom": 9.7, "centre_eV": -2.55, "lower_mark_eV": -3.1, "upper_mark_eV": -1.9}}, "states_at_the_fermi_level_per_eV_per_atom": 0.25, "mean_states_per_eV_per_atom_in_ranges_from_the_fermi_level": {"−1.5 to 0 eV": 0.47, "−0.3 to 0 eV": 0.4, "0 to 0.3 eV": 0.35, "0 to 1.5 eV": 0.6}, "shares_at_the_fermi_level_percent": {"Sr 4d": 43, "Ca 3d": 16, "Pd 4d": 9, "the rest": 32}, "states_at_the_fermi_level_per_eV_per_atom_of_its_element": {"Sr 4d": 0.27, "Ca 3d": 0.2, "Pd 4d": 0.054}}, "ground_state": {"method": "r²SCAN", "program": "our DFT code", "energy_above_hull_meV_per_atom": 39, "magnetic_order": "none"}, "notes_on_the_results": {"notes": ["Within 1.5 eV of the Fermi level the density of states, per eV and atom and averaged over about 0.1 eV, is highest (1.06) at the upper end of that range. Within 1.5 eV of the Fermi level it is lowest (0.19) at +0.05 eV."]}, "run_times": {"this_property": ["Our DFT code, r²SCAN single point with density of states, 2 runs (10 atoms, 200 k-points, 960-point k-mesh for the density of states): 14 to 21 s each on 16 vCPUs (AMD EPYC).", "Of these, the runs added for the analysis of the shells (methods run: r²SCAN) used 3.7 vCPU-minutes.", "Of these, the runs added for the analysis of the Fermi level (methods run: r²SCAN) used 5.6 vCPU-minutes.", "A calculation may also rest on runs that weren't added for it."]}}